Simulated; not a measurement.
{"formula": "Mo3Mn8Ir", "space_group": "P3m1", "property": "magnetic ground state among collinear orders", "method": {"name": "r²SCAN", "program": "dft", "known_error": "On metals of V to Ni other than oxides and halides in our tests, it told rightly whether a magnet has a net moment or is an antiferromagnet in 82 of 96, made strong magnets' net moments 14% too large on average, and gave moments to 13 of 22 that have no magnetic order. Its competing phases and elements may have used any of our builds. Put on one zero, their energies agreed within 0.13 meV per atom in nine of ten, but about one magnetic run in fifty ended in another state."}, "notes": ["The moments are spins alone, and a site's is that within a sphere whose radius is about 0.4 of its atom's shortest bond.", "A label such as Mo2 counts that element's sites, in the structure's order.", "The values with spin–orbit coupling rest on a further run, with no atom moved and the spins started along c. All the others leave it out.", "Plain r²SCAN's moments in the antiferromagnetic metals that we tested were about right where the measured ones are large, but 1 to 2 μB too high where those are about 2 μB or less. Plain r²SCAN also gives moments, small or large, to many metals that have no magnetic order."], "caution": "Some of these results are doubtful; see the notes after them.", "values": {"magnetic_order": "antiferromagnetic", "kind_of_order_is_decided_in_this_method": true, "net_moment_μB_per_formula_unit": 0.0, "site_moments_μB": {"Mo2": [0.1, -0.1], "Mo3": [0.15, -0.15], "Mn1": [2.61, -2.61], "Mn2": [2.78, -2.78], "Mn3": [2.75, -2.75, 2.48, -2.48], "Mn4": [2.89, -2.89, 2.55, -2.55]}, "with_spin_orbit": {"sizes_of_spin_moments_μB": {"Mo": {"from": 0.02, "to": 0.14}, "Mn": {"from": 2.47, "to": 2.88}}}, "without_it_on_the_same_k_points": {"sizes_of_spin_moments_μB": {"Mo": {"from": 0.02, "to": 0.15}, "Mn": {"from": 2.48, "to": 2.89}}}, "list_of_orders": [{"order": "the ground state's order (spins opposed in 2/3 of the Mn4–Mn4 pairs at 2.32 Å, all of the Mn2–Mn4 pairs at 2.43 Å, all of the Mn2–Mn3 pairs at 2.43 Å and all of the Mn1–Mn3 pairs at 2.43 Å)", "energy_meV_per_magnetic_atom": -226}, {"order": "spins opposed in none of the Mn4–Mn4 pairs at 2.32 Å, all of the Mn2–Mn4 pairs at 2.43 Å, all of the Mn2–Mn3 pairs at 2.43 Å and all of the Mn1–Mn3 pairs at 2.43 Å", "energy_meV_per_magnetic_atom": -112}, {"order": "spins opposed in 2/3 of the Mn4–Mn4 pairs at 2.32 Å, 1/3 of the Mn2–Mn4 pairs at 2.43 Å, 2/3 of the Mn2–Mn3 pairs at 2.43 Å and 2/3 of the Mn1–Mn3 pairs at 2.43 Å", "energy_meV_per_magnetic_atom": -104}, {"order": "spins opposed in none of the Mn4–Mn4 pairs at 2.32 Å, none of the Mn2–Mn4 pairs at 2.43 Å, none of the Mn2–Mn3 pairs at 2.43 Å and all of the Mn1–Mn3 pairs at 2.43 Å", "energy_meV_per_magnetic_atom": 0}]}, "structure": {"cell": {"a": 4.834, "c": 7.817}, "sites": [["Mo", "1a", 0, 0, 0], ["Mo", "1a", 0, 0, 0.3515], ["Mo", "1b", "1/3", "2/3", 0.4961], ["Mn", "1c", "2/3", "1/3", 0.4253], ["Mn", "1c", "2/3", "1/3", 0.9259], ["Mn", "3d", 0.4933, 0.5067, 0.1754], ["Mn", "3d", 0.8401, 0.1599, 0.6768], ["Ir", "1b", "1/3", "2/3", 0.8577]], "relaxed_in": "r²SCAN", "starting_structure": "a calculated one from the Alexandria database"}, "ground_state": {"method": "r²SCAN", "program": "dft", "energy_above_hull_meV_per_atom": 164}, "notes_on_the_results": {"notes": ["By their coarse meshes of k-points, the list's energies can be several meV off.", "Spins are opposed in 2/3 of the Mn4–Mn4 pairs at 2.32 Å and in 2/3 of the Mn3–Mn3 pairs at 2.32 Å.", "This is the lowest state found from 68 collinear starts. The list's distances and energies, per Mn, are from rougher runs with fewer k-points, on one structure close to the final one. With the two compared states relaxed and with the full k-points, this state lies 99 meV per Mn below the state that parallel spins led to. Some spins of a parallel start turned over by themselves, so there is no relaxed parallel state to compare with. The list leaves out further states, from −72 up.", "By our own fit to the orders' energies, the couplings compete. So a non-collinear order, which this search leaves out, is likely to be lower.", "In its magnetic order, a distortion strains the crystal by up to 0.3% and shifts atoms by up to 0.05 Å, which is averaged out in the structure that is given."]}}